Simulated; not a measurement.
{"subject": "A step of wet etching: the Si–N bond of SiF₃–N(CH₃)SiH₃, attacked in water by H₃O⁺ (hydrolysis), with 3 further water molecules", "context": "The cluster is a free molecule that stands for one site of SiCN, with no lattice to hold it. The etchant is met in acid baths. Clusters and etchants are crossed systematically, so this needn't be a workable etch, and one step's rate isn't a film's etch rate.", "cluster_smiles": "C[N:2]([SiH3])[Si:1](F)(F)F", "etchant_smiles": "[OH3+:3]", "numbered_atoms": "1 is the centre, 2 leaves it, and 3 or an atom like it attacks. Protons on N, O, S and halogens are free to move, so the names are of the starting forms.", "total_charge": 1, "method": {"search": "A learned potential (OrbMol-v2), with a correction for the solvent that we fitted to DFT, searched at random for the complexes, intermediates and saddles, with protons passing directly or by way of the other molecules. It kept only paths on which the named etchant breaks the named bond, though a water may bind the centre too, and which leave the cluster's other bonds whole. So an attack by another of the molecules, on another bond or on a capping group may be faster. Most of that search ran on a quicker network that we taught to copy the potential, which then refined the lowest. All structures are closed shells, so no path by way of radicals, or of the solid's own electrons and holes, was searched.", "structures_and_vibrations": "B3LYP-D4 in PySCF, in a C-PCM continuum of water with SMD's radii (but at least 2 Å for metals), then converged the lowest candidates, followed each saddle downhill to both its ends by relaxations in short steps, and gave the vibrations, by differences of its forces. Its basis is def2-SVP on H to F, and def2-TZVP on heavier atoms without the main groups' f functions, with diffuse functions on N, chalcogens and halogens. Every structure, vibration and energy here is from DFT or beyond. ", "energies": "Final energies are single points by PySCF, in the def2-TZVPD basis with density fitting, in SMD's continuum of water at 25 °C, with SMD18's radii for Br and I and at least 2 Å for each metal. Elements past Kr have def2's scalar-relativistic core potentials, and there is no other relativity, no spin–orbit coupling and no counterpoise correction. The second continuum is C-PCM, with 1.2 times the van der Waals radii (1.32 Å for H, and at least 2.4 Å for metals) and no surface tensions. The values in a vacuum are on the same structures. There most ions with two or more negative charges don't bind their last electrons, which only the basis holds in. CCSD(T) is a composite estimate of its basis limit in a vacuum, with ωB97M-V's solvation energy added: Hartree–Fock in quadruple zeta, MP2's correlation extrapolated from triple and quadruple zeta (both by PySCF), and Psi4's DLPNO-CCSD(T) less its local MP2 in triple zeta, with its normal cut-offs, but for a tight one on pairs and looser ones on triples. The bases are jun-cc-pV(n+d)Z for H, B to F and Al to Cl, cc-pwCVnZ for the d block, and aug-cc-pwCVnZ less its highest diffuse shell for the heavier p block, with core potentials from Cu on. The d block's outer cores and the heavier p block's d shells are correlated, and other cores are frozen. On 14 small reactions of ours, the local approximation was 0.014 eV (0.6% of their mean size) from canonical CCSD(T) on average, and at most 0.04 eV (3%), and bound every complex a little too weakly.", "charges_and_bond_orders": "Charges, Wiberg's bond orders (both in intrinsic atomic orbitals) and frontier levels are ωB97M-V's in SMD. Atoms are numbered by their lines in that point's own structure, and angles are in degrees.", "free_energies": "A free energy adds to each method's energy the zero-point and thermal terms of a rigid rotor and harmonic oscillator, with Grimme's free-rotor entropy for soft modes, at 1 mol/L. Each state is the lowest arrangement that was found for it, with no symmetry number or entropy of conformers, so values are for one bond. Changes of conformer and of hydrogen bonds, the moves of protons away from an intermediate's centre or within the reactants' and products' complexes, and a metal's uptake of water are all taken to be fast.", "barriers_and_rates": "The barrier is the largest rise in free energy along the path, from the separate reactants, their complex, or any intermediate that is reached before that rise's top. B3LYP-D4, with estimated thermal terms, judges which minima off the path are so reached. But where such a minimum seemed deep enough to raise the barrier, and its way in lay within about 30 kJ/mol of that top, ωB97M-V at 25 °C settles it for all methods. Every method's barrier is along the path that is lowest by ωB97M-V, which needn't be its own lowest. Rates are Eyring's, with no tunnelling or recrossing. The continuum is that of pure water at 25 °C at every temperature, which is a rough stand-in for a hot or concentrated bath, and its own entropy is counted in the energy. Bringing molecules together costs a gas's entropy here, so a barrier from the separate reactants probably grows too fast with temperature, by roughly 15 kJ/mol in 100 K, and these rates give no reliable activation energy."}, "known_errors": "These calculations missed their check against measurements, in every method. On 31 measured rates of molecules in water, ωB97M-V's barriers are 13 kJ/mol (17%) off on average, which is over a hundredfold in rate. It orders 49 of 53 clearly different pairs of molecules' rates rightly, but its differences are about as far off as the measured ones are large. Against 19 etch rates of Si, Ge and their compounds, each taken as one site's barrier, it's 27 kJ/mol (30%) off, and orders only 16 of 21 clear pairs rightly, so it doesn't predict selectivities. Its 22 activation energies are 30 kJ/mol (51%) too low on average. No molecule tested an oxidation, fluoride's attack on Si, or any bond of Si or Ge but Si–O, and nothing tested HfO₂, ZrO₂, a low-k film or any III–V compound but AlN. For Si–N bonds, ωB97M-V's barriers are 38 kJ/mol (40%) too low on average against six etch rates of silicon nitride, and they wrongly make it faster than silica in dilute HF. Water's own path also runs in such a bath, so a barrier above water's doesn't mean that this etchant slows the step. In our own tests, three new searches in place of the one, with an earlier and less thorough way of following them up, moved 102 barriers by 4 kJ/mol (6%) on average, 13 of them by over 10, and by at most 26. Converging and vibrating the structures again in a triple-zeta basis on every atom moved 21 smaller cases' barriers by 1.2 kJ/mol (1.4%) on average, and by at most 4. The forces leave out the grid's response. Adding it, on a finer grid, moved 34 structures' free energies by 0.3 kJ/mol on average (0.4% of a typical barrier), and by at most 3.", "separate_reactants": {"about": "The zero of every level is the cluster alone at 1 mol/L, and the etchant together with its waters at 1 mol/L, each in the continuum.", "cluster": {"centre": "Si4", "centre's_charge": 2.08, "centre's_neighbours": [{"atoms": "Si4–N2", "group": "N(C)(Si), which leaves", "length_ang": 1.668, "bond_order": 0.84, "charge": -1.05, "hydrogen_bonds_accepted": 0}, {"atoms": "Si4–F5", "group": "F", "length_ang": 1.59, "bond_order": 0.66, "charge": -0.57, "hydrogen_bonds_accepted": 0, "angle_from_the_leaving_atom": 112}, {"atoms": "Si4–F6", "group": "F", "length_ang": 1.596, "bond_order": 0.65, "charge": -0.57, "hydrogen_bonds_accepted": 0, "angle_from_the_leaving_atom": 114}, {"atoms": "Si4–F7", "group": "F", "length_ang": 1.596, "bond_order": 0.65, "charge": -0.57, "hydrogen_bonds_accepted": 0, "angle_from_the_leaving_atom": 114}], "highest_filled_eV": -10.039, "lowest_empty_eV": 0.793, "imaginary_modes_counted_as_real_per_cm": ["41i"]}, "etchant_with_its_waters": {"molecules": "H₃O⁺ + 3 H₂O", "highest_filled_eV": -12.24, "imaginary_modes_counted_as_real_per_cm": ["30i"]}}, "mechanism": "associative: the centre takes a new group, and the bond breaks afterwards", "lowest_path_found": [{"point": "the reactants' complex", "molecules": "Si₂CH₆NF₃ + H₃O⁺ + 3 H₂O", "free_energy_at_25_C_kJ_per_mol": {"ωB97M-V": 33.9, "PBE0-D3(BJ)": 33.0, "r²SCAN-D4": 32.4, "LC-ωPBE-D3(BJ)": 34.4, "ωB97M-V in C-PCM": 41.5}, "energy_without_thermal_terms_by_ωB97M-V_kJ_per_mol": -24.6, "centre": "Si4", "centre's_charge": 2.06, "centre's_neighbours": [{"atoms": "Si4–N2", "group": "N(C)(Si), which leaves", "length_ang": 1.668, "bond_order": 0.84, "charge": -1.05, "hydrogen_bonds_accepted": 0}, {"atoms": "Si4–F5", "group": "F", "length_ang": 1.588, "bond_order": 0.66, "charge": -0.56, "hydrogen_bonds_accepted": 0, "angle_from_the_leaving_atom": 113}, {"atoms": "Si4–F6", "group": "F", "length_ang": 1.6, "bond_order": 0.64, "charge": -0.56, "hydrogen_bonds_accepted": 1, "angle_from_the_leaving_atom": 115}, {"atoms": "Si4–F7", "group": "F", "length_ang": 1.598, "bond_order": 0.65, "charge": -0.57, "hydrogen_bonds_accepted": 0, "angle_from_the_leaving_atom": 113}]}, {"point": "held point 1", "what": "No lower saddle was found for this part, in which Si4–O10 forms. In its place this is the structure relaxed with Si4–O10 held apart, from which DFT falls to the bonded side when it's let go.", "force_left_on_that_bond_eV_per_ang": 0.06, "free_energy_at_25_C_kJ_per_mol": {"ωB97M-V": 58.0, "PBE0-D3(BJ)": 60.2, "r²SCAN-D4": 56.7, "LC-ωPBE-D3(BJ)": 60.5, "ωB97M-V in C-PCM": 71.0}, "energy_without_thermal_terms_by_ωB97M-V_kJ_per_mol": -4.1, "centre": "Si4", "centre's_charge": 2.07, "centre's_neighbours": [{"atoms": "Si4–N2", "group": "N(C)(Si), which leaves", "length_ang": 1.687, "bond_order": 0.81, "charge": -1.05, "hydrogen_bonds_accepted": 1}, {"atoms": "Si4–F5", "group": "F", "length_ang": 1.587, "bond_order": 0.67, "charge": -0.56, "hydrogen_bonds_accepted": 0, "angle_from_the_leaving_atom": 113}, {"atoms": "Si4–F6", "group": "F", "length_ang": 1.592, "bond_order": 0.66, "charge": -0.56, "hydrogen_bonds_accepted": 0, "angle_from_the_leaving_atom": 114}, {"atoms": "Si4–F7", "group": "F", "length_ang": 1.593, "bond_order": 0.66, "charge": -0.57, "hydrogen_bonds_accepted": 0, "angle_from_the_leaving_atom": 111}, {"atoms": "Si4–O10", "group": "OH₂", "length_ang": 3.368, "bond_order": 0, "charge": -0.8, "hydrogen_bonds_accepted": 0, "angle_from_the_leaving_atom": 74}], "other_imaginary_modes_counted_as_real_per_cm": ["47i"]}, {"point": "intermediate 1", "what": "an adduct", "molecules": "Si₂CH₈NOF₃ + H₃O⁺ + 2 H₂O", "free_energy_at_25_C_kJ_per_mol": {"ωB97M-V": 56.8, "PBE0-D3(BJ)": 58.1, "r²SCAN-D4": 54.5, "LC-ωPBE-D3(BJ)": 56.7, "ωB97M-V in C-PCM": 72.2}, "energy_without_thermal_terms_by_ωB97M-V_kJ_per_mol": -18.6, "centre": "Si4", "centre's_charge": 1.99, "centre's_neighbours": [{"atoms": "Si4–N2", "group": "N(C)(Si), which leaves", "length_ang": 1.737, "bond_order": 0.73, "charge": -1.02, "hydrogen_bonds_accepted": 1}, {"atoms": "Si4–F5", "group": "F", "length_ang": 1.621, "bond_order": 0.62, "charge": -0.58, "hydrogen_bonds_accepted": 0, "angle_from_the_leaving_atom": 119}, {"atoms": "Si4–F6", "group": "F", "length_ang": 1.621, "bond_order": 0.62, "charge": -0.58, "hydrogen_bonds_accepted": 0, "angle_from_the_leaving_atom": 122}, {"atoms": "Si4–F7", "group": "F", "length_ang": 1.65, "bond_order": 0.57, "charge": -0.61, "hydrogen_bonds_accepted": 0, "angle_from_the_leaving_atom": 99}, {"atoms": "Si4–O10", "group": "OH₂", "length_ang": 1.963, "bond_order": 0.35, "charge": -0.68, "hydrogen_bonds_accepted": 0, "angle_from_the_leaving_atom": 86}]}, {"point": "saddle 1", "what": "Between the two ends of its descents, H19 moves from O8 to N2.", "unstable_mode_per_cm": "934i", "that_mode_mostly_changes": ["N2–H19", "O8–H19"], "free_energy_at_25_C_kJ_per_mol": {"ωB97M-V": 62.1, "PBE0-D3(BJ)": 59.3, "r²SCAN-D4": 53.2, "LC-ωPBE-D3(BJ)": 59.6, "ωB97M-V in C-PCM": 74.0}, "energy_without_thermal_terms_by_ωB97M-V_kJ_per_mol": -8.3, "centre": "Si4", "centre's_charge": 2.01, "centre's_neighbours": [{"atoms": "Si4–N2", "group": "N(C)(Si), which leaves", "length_ang": 1.779, "bond_order": 0.64, "charge": -0.94, "hydrogen_bonds_accepted": 1}, {"atoms": "Si4–F5", "group": "F", "length_ang": 1.624, "bond_order": 0.61, "charge": -0.58, "hydrogen_bonds_accepted": 0, "angle_from_the_leaving_atom": 114}, {"atoms": "Si4–F6", "group": "F", "length_ang": 1.662, "bond_order": 0.56, "charge": -0.6, "hydrogen_bonds_accepted": 0, "angle_from_the_leaving_atom": 96}, {"atoms": "Si4–F7", "group": "F", "length_ang": 1.619, "bond_order": 0.63, "charge": -0.58, "hydrogen_bonds_accepted": 0, "angle_from_the_leaving_atom": 118}, {"atoms": "Si4–O10", "group": "OH₂", "length_ang": 1.866, "bond_order": 0.43, "charge": -0.69, "hydrogen_bonds_accepted": 0, "angle_from_the_leaving_atom": 94}], "other_changing_bonds": [{"atoms": "N2–H19", "length_ang": 1.332, "bond_order": 0.39}, {"atoms": "O8–H19", "length_ang": 1.198, "bond_order": 0.44}]}, {"point": "intermediate 2", "what": "an adduct", "molecules": "Si₂CH₉NOF₃⁺ + 3 H₂O", "free_energy_at_25_C_kJ_per_mol": {"ωB97M-V": 20.8, "PBE0-D3(BJ)": 21.3, "r²SCAN-D4": 13.5, "LC-ωPBE-D3(BJ)": 17.7, "ωB97M-V in C-PCM": 21.7}, "energy_without_thermal_terms_by_ωB97M-V_kJ_per_mol": -46.8, "centre": "Si4", "centre's_charge": 2.01, "centre's_neighbours": [{"atoms": "Si4–N2", "group": "NH(C)(Si), which leaves", "length_ang": 1.851, "bond_order": 0.54, "charge": -0.81, "hydrogen_bonds_accepted": 0}, {"atoms": "Si4–F5", "group": "F", "length_ang": 1.659, "bond_order": 0.55, "charge": -0.62, "hydrogen_bonds_accepted": 0, "angle_from_the_leaving_atom": 93}, {"atoms": "Si4–F6", "group": "F", "length_ang": 1.669, "bond_order": 0.53, "charge": -0.63, "hydrogen_bonds_accepted": 0, "angle_from_the_leaving_atom": 89}, {"atoms": "Si4–F7", "group": "F", "length_ang": 1.628, "bond_order": 0.63, "charge": -0.58, "hydrogen_bonds_accepted": 0, "angle_from_the_leaving_atom": 117}, {"atoms": "Si4–O8", "group": "OH₂", "length_ang": 1.698, "bond_order": 0.63, "charge": -0.74, "hydrogen_bonds_accepted": 0, "angle_from_the_leaving_atom": 115}]}, {"point": "saddle 2", "what": "Between the two ends of its descents, H24 moves from O11 to O10.", "unstable_mode_per_cm": "498i", "that_mode_mostly_changes": ["O11–H24", "O10–H24"], "free_energy_at_25_C_kJ_per_mol": {"ωB97M-V": 14.5, "PBE0-D3(BJ)": 14.1, "r²SCAN-D4": 5.7, "LC-ωPBE-D3(BJ)": 13.0, "ωB97M-V in C-PCM": 15.2}, "energy_without_thermal_terms_by_ωB97M-V_kJ_per_mol": -51.6, "note": "By ωB97M-V, with the thermal terms, it lies under a neighbouring minimum, and so is no barrier from that side.", "centre": "Si4", "centre's_charge": 2.02, "centre's_neighbours": [{"atoms": "Si4–N2", "group": "NH(C)(Si), which leaves", "length_ang": 1.949, "bond_order": 0.47, "charge": -0.78, "hydrogen_bonds_accepted": 0}, {"atoms": "Si4–F5", "group": "F", "length_ang": 1.62, "bond_order": 0.6, "charge": -0.59, "hydrogen_bonds_accepted": 0, "angle_from_the_leaving_atom": 89}, {"atoms": "Si4–F6", "group": "F", "length_ang": 1.627, "bond_order": 0.6, "charge": -0.58, "hydrogen_bonds_accepted": 0, "angle_from_the_leaving_atom": 87}, {"atoms": "Si4–F7", "group": "F", "length_ang": 1.618, "bond_order": 0.61, "charge": -0.58, "hydrogen_bonds_accepted": 0, "angle_from_the_leaving_atom": 88}, {"atoms": "Si4–O11", "group": "OH", "length_ang": 1.724, "bond_order": 0.59, "charge": -0.78, "hydrogen_bonds_accepted": 1, "angle_from_the_leaving_atom": 176}], "other_changing_bonds": [{"atoms": "O10–H24", "length_ang": 1.2, "bond_order": 0.42}, {"atoms": "O11–H24", "length_ang": 1.212, "bond_order": 0.41}]}, {"point": "intermediate 3", "what": "an adduct", "molecules": "Si₂CH₈NOF₃ + H₃O⁺ + 2 H₂O", "free_energy_at_25_C_kJ_per_mol": {"ωB97M-V": -2.2, "PBE0-D3(BJ)": 0.7, "r²SCAN-D4": -4.3, "LC-ωPBE-D3(BJ)": -3.5, "ωB97M-V in C-PCM": 11.3}, "energy_without_thermal_terms_by_ωB97M-V_kJ_per_mol": -80.0, "centre": "Si4", "centre's_charge": 2.01, "centre's_neighbours": [{"atoms": "Si4–N2", "group": "NH(C)(Si), which leaves", "length_ang": 1.954, "bond_order": 0.45, "charge": -0.79, "hydrogen_bonds_accepted": 0}, {"atoms": "Si4–F5", "group": "F", "length_ang": 1.631, "bond_order": 0.59, "charge": -0.58, "hydrogen_bonds_accepted": 0, "angle_from_the_leaving_atom": 87}, {"atoms": "Si4–F6", "group": "F", "length_ang": 1.668, "bond_order": 0.56, "charge": -0.62, "hydrogen_bonds_accepted": 0, "angle_from_the_leaving_atom": 178}, {"atoms": "Si4–F7", "group": "F", "length_ang": 1.625, "bond_order": 0.6, "charge": -0.59, "hydrogen_bonds_accepted": 0, "angle_from_the_leaving_atom": 88}, {"atoms": "Si4–O9", "group": "OH", "length_ang": 1.663, "bond_order": 0.7, "charge": -0.86, "hydrogen_bonds_accepted": 1, "angle_from_the_leaving_atom": 89}]}, {"point": "held point 2", "what": "No lower saddle was found for this part, in which Si4–N2 breaks. In its place this is the structure relaxed with N2–Si4 held apart, from which DFT falls to the bonded side when it's let go.", "force_left_on_that_bond_eV_per_ang": 0.11, "free_energy_at_25_C_kJ_per_mol": {"ωB97M-V": 24.6, "PBE0-D3(BJ)": 23.5, "r²SCAN-D4": 17.5, "LC-ωPBE-D3(BJ)": 27.4, "ωB97M-V in C-PCM": 43.9}, "energy_without_thermal_terms_by_ωB97M-V_kJ_per_mol": -38.9, "centre": "Si4", "centre's_charge": 2.13, "centre's_neighbours": [{"atoms": "Si4–N2", "group": "NH(C)(Si), which leaves", "length_ang": 3.416, "bond_order": 0, "charge": -0.86, "hydrogen_bonds_accepted": 0}, {"atoms": "Si4–F5", "group": "F", "length_ang": 1.594, "bond_order": 0.63, "charge": -0.56, "hydrogen_bonds_accepted": 1, "angle_from_the_leaving_atom": 71}, {"atoms": "Si4–F6", "group": "F", "length_ang": 1.59, "bond_order": 0.65, "charge": -0.57, "hydrogen_bonds_accepted": 0, "angle_from_the_leaving_atom": 171}, {"atoms": "Si4–F7", "group": "F", "length_ang": 1.585, "bond_order": 0.66, "charge": -0.57, "hydrogen_bonds_accepted": 0, "angle_from_the_leaving_atom": 70}, {"atoms": "Si4–O8", "group": "OH", "length_ang": 1.581, "bond_order": 0.86, "charge": -0.92, "hydrogen_bonds_accepted": 0, "angle_from_the_leaving_atom": 79}]}, {"point": "the products' complex", "molecules": "SiH₃O₂F₃ + SiCH₈N⁺ + 2 H₂O", "free_energy_at_25_C_kJ_per_mol": {"ωB97M-V": -40.5, "PBE0-D3(BJ)": -36.3, "r²SCAN-D4": -45.2, "LC-ωPBE-D3(BJ)": -42.4, "ωB97M-V in C-PCM": -38.5}, "energy_without_thermal_terms_by_ωB97M-V_kJ_per_mol": -116.5, "centre": "Si4", "centre's_charge": 2.03, "centre's_neighbours": [{"atoms": "Si4–N2", "group": "NH₂(C)(Si), which leaves", "length_ang": 3.767, "bond_order": 0, "charge": -0.63, "hydrogen_bonds_accepted": 0}, {"atoms": "Si4–F5", "group": "F", "length_ang": 1.629, "bond_order": 0.61, "charge": -0.59, "hydrogen_bonds_accepted": 0}, {"atoms": "Si4–F6", "group": "F", "length_ang": 1.677, "bond_order": 0.53, "charge": -0.64, "hydrogen_bonds_accepted": 0}, {"atoms": "Si4–F7", "group": "F", "length_ang": 1.683, "bond_order": 0.51, "charge": -0.63, "hydrogen_bonds_accepted": 0}, {"atoms": "Si4–O9", "group": "OH", "length_ang": 1.661, "bond_order": 0.7, "charge": -0.88, "hydrogen_bonds_accepted": 1}, {"atoms": "Si4–O10", "group": "OH₂", "length_ang": 1.722, "bond_order": 0.56, "charge": -0.73, "hydrogen_bonds_accepted": 0}]}], "barrier": {"at_25_C_kJ_per_mol": {"ωB97M-V": 62.1, "PBE0-D3(BJ)": 60.2, "r²SCAN-D4": 56.7, "LC-ωPBE-D3(BJ)": 60.5, "ωB97M-V in C-PCM": 74.0}, "range_over_the_methods_kJ_per_mol": 17.3, "that_range_as_percent_of_ωB97M-V's_barrier": 28, "by_ωB97M-V_it_runs": "from the separate reactants to saddle 1", "its_parts_by_ωB97M-V_kJ_per_mol": {"energy_in_a_vacuum": 21.6, "the_continuum": -30.0, "zero_point_energy": 8.7, "thermal_enthalpy": -6.1, "minus_T_times_entropy": 67.8}, "the_same_rise_by_the_structures'_B3LYP-D4_kJ_per_mol": 64.9}, "rates": [{"celsius": 25, "barrier_by_ωB97M-V_kJ_per_mol": 62.1, "log10_of_the_rate_per_second_with_1_mol_per_L_of_etchant": {"ωB97M-V": 1.9, "PBE0-D3(BJ)": 2.2, "r²SCAN-D4": 2.9, "LC-ωPBE-D3(BJ)": 2.2, "ωB97M-V in C-PCM": -0.2}, "log10_of_the_dilute_rate_constant_from_the_separate_reactants_by_ωB97M-V_L_per_mol_s": 1.9}, {"celsius": 80, "barrier_by_ωB97M-V_kJ_per_mol": 73.9, "log10_of_the_rate_per_second_with_1_mol_per_L_of_etchant": {"ωB97M-V": 1.9, "PBE0-D3(BJ)": 2.3, "r²SCAN-D4": 3.0, "LC-ωPBE-D3(BJ)": 2.3, "ωB97M-V in C-PCM": 0.2}}, {"celsius": 160, "barrier_by_ωB97M-V_kJ_per_mol": 90.9, "log10_of_the_rate_per_second_with_1_mol_per_L_of_etchant": {"ωB97M-V": 2.0, "PBE0-D3(BJ)": 2.3, "r²SCAN-D4": 3.1, "LC-ωPBE-D3(BJ)": 2.3, "ωB97M-V in C-PCM": 0.6}}], "another_path": {"mechanism": "associative: the centre takes a new group, and the bond breaks afterwards", "points": ["the reactants' complex", "held point 1", "intermediate 1", {"point": "saddle 3", "what": "Between the two ends of its descents, H19 moves from O8 to N2 and H23 moves from O10 to O11.", "unstable_mode_per_cm": "538i", "that_mode_mostly_changes": ["N2–H19", "O8–H19"], "free_energy_at_25_C_kJ_per_mol": {"ωB97M-V": 64.6, "PBE0-D3(BJ)": 60.1, "r²SCAN-D4": 53.2, "LC-ωPBE-D3(BJ)": 60.5, "ωB97M-V in C-PCM": 75.5}, "energy_without_thermal_terms_by_ωB97M-V_kJ_per_mol": -7.0, "centre": "Si4", "centre's_charge": 2.0, "centre's_neighbours": [{"atoms": "Si4–N2", "group": "N(C)(Si), which leaves", "length_ang": 1.775, "bond_order": 0.66, "charge": -0.96, "hydrogen_bonds_accepted": 1}, {"atoms": "Si4–F5", "group": "F", "length_ang": 1.626, "bond_order": 0.61, "charge": -0.59, "hydrogen_bonds_accepted": 0, "angle_from_the_leaving_atom": 117}, {"atoms": "Si4–F6", "group": "F", "length_ang": 1.625, "bond_order": 0.62, "charge": -0.59, "hydrogen_bonds_accepted": 0, "angle_from_the_leaving_atom": 118}, {"atoms": "Si4–F7", "group": "F", "length_ang": 1.675, "bond_order": 0.53, "charge": -0.61, "hydrogen_bonds_accepted": 0, "angle_from_the_leaving_atom": 92}, {"atoms": "Si4–O10", "group": "OH₂", "length_ang": 1.829, "bond_order": 0.46, "charge": -0.71, "hydrogen_bonds_accepted": 0, "angle_from_the_leaving_atom": 96}], "other_changing_bonds": [{"atoms": "N2–H19", "length_ang": 1.411, "bond_order": 0.32}, {"atoms": "O8–H19", "length_ang": 1.138, "bond_order": 0.5}, {"atoms": "O10–H23", "length_ang": 1.058, "bond_order": 0.59}, {"atoms": "O11–H23", "length_ang": 1.431, "bond_order": 0.24}], "other_imaginary_modes_counted_as_real_per_cm": ["26i"]}, "intermediate 3", "held point 2", "the products' complex"], "barrier_at_25_C_kJ_per_mol": {"ωB97M-V": 64.6, "PBE0-D3(BJ)": 60.2, "r²SCAN-D4": 56.7, "LC-ωPBE-D3(BJ)": 60.5, "ωB97M-V in C-PCM": 75.5}}, "net_reaction": {"about": "That bond's reaction with the neutral reagent, between separate molecules in the continuum with no explicit water, each at 1 mol/L but for water, which is pure. Against eight measured equilibria, ωB97M-V's net reactions are 28 kJ/mol (109%) too favourable for the four in which HF replaces a borate's OH, and 6 (47%) off on average for the rest.", "smiles": "CN([SiH3])[Si](F)(F)F + O >> CN[SiH3] + O[Si](F)(F)F", "free_energy_at_25_C_kJ_per_mol": {"ωB97M-V": -34.7, "PBE0-D3(BJ)": -34.2, "r²SCAN-D4": -38.9, "LC-ωPBE-D3(BJ)": -31.3, "CCSD(T)": -34.7, "ωB97M-V in C-PCM": -38.2}, "energy_without_thermal_terms_by_ωB97M-V_kJ_per_mol": -18.4}, "other_saddles_or_held_points": {"about": "These are the structures' own B3LYP-D4 energies, with no thermal terms, above the reactants' complex. None is on the paths above.", "list": [{"between": ["intermediate 2", "an adduct"], "is_a_saddle": true, "energy_kJ_per_mol": -8.0, "changing_bonds_ang": ["Si–O 3.02"]}, {"between": ["the reactants' complex", "intermediate 2"], "is_a_saddle": true, "energy_kJ_per_mol": 29.8, "changing_bonds_ang": ["Si–O 2.34"]}]}, "starts_in_the_search": 9131, "series": ["SiF₃ bound to N, in which what changes is the group that leaves", "SiF₃–N(CH₃)SiH₃ with each etchant"], "structures_ang": {"the separate cluster": ["C -1.353 0.656 0.181", "N -0.019 0.011 0.010", "Si -0.064 -1.635 -0.594", "Si 1.324 0.924 0.390", "F 2.676 0.118 0.168", "F 1.345 1.439 1.900", "F 1.455 2.268 -0.460", "H -1.980 0.064 0.866", "H -1.257 1.666 0.606", "H -1.867 0.746 -0.789", "H -0.738 -1.652 -1.915", "H -0.845 -2.475 0.345", "H 1.324 -2.130 -0.708"], "the reactants' complex": ["C -0.750 -1.399 1.130", "N -1.340 -0.761 -0.081", "Si -0.899 -1.500 -1.609", "Si -2.293 0.591 0.138", "F -2.927 1.130 -1.214", "F -1.562 1.833 0.832", "F -3.522 0.327 1.124", "O 1.931 1.229 0.067", "O 0.908 1.532 2.409", "O 0.126 1.699 -1.724", "O 2.942 -1.134 -0.141", "H -1.016 -2.467 1.168", "H 0.346 -1.302 1.125", "H -1.124 -0.929 2.051", "H -1.205 -2.949 -1.519", "H -1.683 -0.868 -2.689", "H 0.553 -1.349 -1.866", "H 1.511 1.324 0.997", "H 2.297 0.278 -0.029", "H 1.217 1.395 -0.643", "H 0.949 0.717 2.936", "H -0.040 1.699 2.280", "H -0.117 2.639 -1.717", "H 0.448 1.531 -2.624", "H 2.652 -1.558 -0.966", "H 2.599 -1.709 0.563"], "held point 1": ["C -1.583 -1.248 1.050", "N -1.340 -0.452 -0.202", "Si -1.407 -1.427 -1.686", "Si -1.677 1.199 -0.113", "F -2.126 1.828 -1.499", "F -0.456 2.079 0.406", "F -2.843 1.501 0.928", "O 1.525 -0.529 0.420", "O 2.714 1.546 -0.502", "O 0.729 0.870 -2.447", "O 1.441 -0.453 2.946", "H -1.310 -0.666 1.941", "H -0.953 -2.149 1.040", "H -2.638 -1.549 1.129", "H -0.116 -2.127 -1.867", "H -1.729 -0.569 -2.840", "H -2.474 -2.436 -1.480", "H 2.034 0.299 0.094", "H 0.596 -0.458 0.080", "H 1.480 -0.508 1.461", "H 2.631 2.341 0.051", "H 3.663 1.451 -0.687", "H 1.428 1.260 -1.887", "H 0.341 1.623 -2.916", "H 1.476 -1.342 3.337", "H 0.593 -0.081 3.242"], "intermediate 1": ["C -1.954 -1.208 0.647", "N -1.127 -0.494 -0.374", "Si -0.836 -1.420 -1.866", "Si -1.266 1.235 -0.471", "F -0.313 2.148 0.471", "F -1.974 1.981 -1.723", "F -2.580 1.432 0.507", "O 1.281 -0.827 0.960", "O 0.879 0.108 3.277", "O 0.268 1.151 -1.693", "O 2.653 0.787 -0.587", "H -3.018 -1.241 0.370", "H -1.860 -0.716 1.623", "H -1.589 -2.239 0.755", "H 0.606 -1.701 -2.049", "H -1.369 -0.722 -3.057", "H -1.558 -2.701 -1.693", "H 1.934 -0.244 0.459", "H 0.402 -0.724 0.464", "H 1.147 -0.432 1.913", "H 1.601 -0.074 3.901", "H 0.794 1.076 3.261", "H 1.196 1.073 -1.321", "H 0.289 1.786 -2.428", "H 3.062 1.572 -0.184", "H 3.334 0.396 -1.160"], "saddle 1": ["C -1.722 -1.139 0.636", "N -0.914 -0.482 -0.452", "Si -1.107 -1.360 -2.019", "Si -0.994 1.293 -0.527", "F 0.455 2.008 -0.692", "F -1.256 1.374 -2.167", "F -2.420 1.996 -0.223", "O 1.447 -1.035 0.271", "O 1.410 0.569 2.467", "O -0.699 1.522 1.302", "O 2.828 0.275 -1.540", "H -1.316 -0.876 1.620", "H -1.661 -2.229 0.523", "H -2.778 -0.836 0.584", "H -0.885 -2.782 -1.675", "H -0.066 -0.899 -2.956", "H -2.473 -1.178 -2.549", "H 2.063 -0.580 -0.386", "H 0.337 -0.767 -0.090", "H 1.567 -0.560 1.133", "H 2.143 1.195 2.593", "H 1.237 0.185 3.343", "H -1.451 1.497 1.918", "H 0.133 1.187 1.782", "H 2.369 1.132 -1.549", "H 3.754 0.488 -1.343"], "intermediate 2": ["C -0.514 1.047 1.575", "N -0.563 -0.373 1.071", "Si -1.299 -1.482 2.344", "Si 0.990 -1.029 0.308", "F 1.958 -0.071 1.255", "F 0.054 -2.003 -0.674", "F 1.643 -2.356 0.987", "O 1.511 -0.197 -1.077", "O -0.064 -0.036 -2.942", "O -2.208 -0.012 -1.272", "O 3.103 1.781 -0.976", "H -1.537 1.376 1.797", "H 0.101 1.101 2.480", "H -0.085 1.695 0.801", "H -0.353 -1.462 3.474", "H -2.601 -0.878 2.681", "H -1.426 -2.812 1.724", "H 0.854 -0.133 -1.962", "H -1.241 -0.361 0.273", "H 2.148 0.615 -1.017", "H -0.931 0.039 -2.462", "H 0.048 0.795 -3.434", "H -2.847 -0.720 -1.456", "H -2.742 0.798 -1.215", "H 3.240 2.170 -1.855", "H 2.761 2.507 -0.428"], "saddle 2": ["C 1.859 -0.250 -3.034", "N 0.460 -0.351 -2.489", "Si -0.252 -1.982 -2.928", "Si 0.297 0.125 -0.607", "F -1.309 0.195 -0.807", "F 0.939 -1.334 -0.275", "F 1.101 1.492 -0.927", "O -0.818 -1.013 2.948", "O -1.468 1.471 4.096", "O -0.348 2.638 2.056", "O 0.266 0.530 1.069", "H 2.525 -0.894 -2.446", "H 2.201 0.789 -2.971", "H 1.880 -0.572 -4.085", "H -0.604 -1.892 -4.360", "H 0.814 -2.971 -2.694", "H -1.436 -2.216 -2.084", "H -0.217 -1.597 3.439", "H -1.339 0.542 3.795", "H -1.546 -1.585 2.654", "H 0.436 3.138 2.341", "H -2.428 1.587 4.173", "H -0.811 2.305 2.896", "H -0.005 1.625 1.514", "H -0.101 -0.135 1.718", "H -0.095 0.355 -2.992"], "intermediate 3": ["C -0.154 1.280 0.780", "N -0.070 0.861 -0.659", "Si 0.870 2.063 -1.662", "Si -1.789 0.341 -1.429", "F -1.027 0.301 -2.871", "F -3.243 -0.073 -2.135", "F -2.381 1.774 -0.942", "O 1.992 -1.307 -0.475", "O -1.788 -0.986 -0.426", "O 0.160 -1.218 3.331", "O 0.052 -2.206 0.979", "H -0.806 0.591 1.328", "H 0.847 1.263 1.230", "H -0.566 2.294 0.848", "H 1.848 2.683 -0.743", "H -0.080 3.065 -2.177", "H 1.550 1.319 -2.737", "H 2.271 -1.872 -1.214", "H 0.515 0.009 -0.679", "H 2.811 -1.036 -0.029", "H -2.573 -1.554 -0.493", "H -0.704 -1.747 0.492", "H 0.677 -1.755 3.954", "H 0.585 -0.344 3.334", "H 0.890 -1.940 0.468", "H 0.114 -1.805 1.927"], "held point 2": ["C 1.077 -2.014 -0.709", "N 1.105 -0.606 -0.320", "Si 2.366 0.462 -0.797", "Si -1.636 0.398 -2.094", "F -2.070 -0.716 -1.039", "F -2.918 0.632 -3.006", "F -0.575 -0.258 -3.072", "O -1.181 1.772 -1.456", "O -0.628 0.361 2.773", "O -1.547 -1.670 1.655", "O -0.528 2.301 1.062", "H 1.713 -2.657 -0.072", "H 0.050 -2.409 -0.670", "H 1.430 -2.123 -1.747", "H 2.072 1.799 -0.225", "H 2.417 0.533 -2.280", "H 3.733 0.061 -0.345", "H -1.729 -1.461 0.722", "H -0.920 1.928 -0.504", "H 0.683 -0.439 0.591", "H -0.570 1.126 2.097", "H 0.275 0.181 3.095", "H -0.994 -0.512 2.291", "H -0.894 -2.390 1.630", "H -1.102 3.025 1.370", "H 0.371 2.675 1.050"], "the products' complex": ["C 1.744 1.041 -1.313", "N 0.420 1.636 -1.679", "Si -0.104 3.073 -0.650", "Si -1.737 -0.893 0.093", "F -3.240 -0.706 0.691", "F -2.052 -2.497 -0.283", "F -1.330 0.670 0.567", "O 0.150 -3.843 1.643", "O -1.412 -0.476 -1.482", "O -0.505 -1.447 1.160", "O 1.046 0.090 2.455", "H 1.681 0.639 -0.295", "H 1.977 0.235 -2.019", "H 2.520 1.816 -1.363", "H 0.635 4.211 -1.233", "H -1.559 3.208 -0.827", "H 0.334 2.793 0.726", "H 0.454 1.929 -2.666", "H -0.600 -4.381 1.947", "H 0.488 -4.306 0.858", "H -0.304 0.878 -1.653", "H -1.477 -1.182 -2.142", "H -0.272 -2.443 1.320", "H 0.122 -0.808 1.678", "H 1.966 -0.218 2.397", "H 1.054 0.981 2.066"], "saddle 3": ["C 1.455 -0.866 -0.383", "N 0.006 -0.956 -0.759", "Si -0.451 -2.574 -1.416", "Si -0.794 0.407 -1.568", "F -1.674 1.404 -0.634", "F -0.537 0.621 -3.158", "F -2.152 -0.521 -1.886", "O -0.972 -1.012 1.592", "O -0.171 1.138 2.825", "O 0.555 1.615 -1.312", "O 1.085 2.643 0.892", "H 1.752 -1.787 0.133", "H 2.096 -0.736 -1.266", "H 1.617 -0.027 0.304", "H -1.751 -2.992 -0.855", "H -0.477 -2.559 -2.894", "H 0.607 -3.498 -0.951", "H -1.946 -1.026 1.588", "H -0.592 -0.969 0.519", "H -0.680 -0.176 2.091", "H 0.417 0.930 3.570", "H -0.916 1.626 3.217", "H 0.768 2.056 -0.374", "H 1.369 1.559 -1.840", "H 0.635 2.145 1.618", "H 0.752 3.553 0.949"]}, "run_times": ["search by a learned potential (OrbMol-v2) plus a model of solvation (26 atoms): 778 s on 32 vCPUs (AMD EPYC).", "convergence of saddles, with the descents to their ends, by B3LYP-D4 in C-PCM water, in PySCF, 7 runs (26 atoms): 334 to 764 s each on 8 vCPUs (AMD EPYC).", "relaxation of the lowest candidates by B3LYP-D4 in C-PCM water, in PySCF, 8 runs (26 atoms): 50 to 566 s each on 8 vCPUs (AMD EPYC, Intel Xeon).", "vibrations by B3LYP-D4 in C-PCM water, in PySCF, 12 runs (13 to 26 atoms): 160 to 988 s each on 16 vCPUs (AMD EPYC, Intel Xeon).", "def2-TZVPD single points in PySCF, in four functionals in SMD water, and in ωB97M-V also in C-PCM and a vacuum, 17 runs (3 to 26 atoms): 18 to 1,062 s each on 4 vCPUs (AMD EPYC, Intel Xeon).", "search by a learned potential (OrbMol-v2) plus a model of solvation, 2 runs (13 atoms): 49 to 310 s each on 16 vCPUs (AMD EPYC).", "relaxation of the lowest candidates by B3LYP-D4 in C-PCM water, in PySCF, 5 runs (3 to 13 atoms): 16 to 237 s each on 4 vCPUs (AMD EPYC, Intel Xeon).", "vibrations by B3LYP-D4 in C-PCM water, in PySCF, 4 runs (3 to 13 atoms): 7 to 149 s each on 4 vCPUs (AMD EPYC, Intel Xeon).", "search by a learned potential (OrbMol-v2) plus a model of solvation, 3 runs (3 to 10 atoms): 10 to 93 s each on 4 vCPUs (AMD EPYC)."]}